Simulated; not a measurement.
{"property": "capture of carriers at a defect's level", "host": "silicon", "formula": "Si", "space_group": "Fd-3m", "defect": "Sb on a site of Si next to Se on a site of Si", "symbol": "Sb_Si–Se_Si", "level": "(+1/0)", "series": ["Capture at the levels of Sb_Si–Se_Si in silicon", "Capture at the (+1/0) level of Sb_Si in silicon, alone and with a neighbouring defect", "Capture at the (+1/0) level of Se_Si in silicon, alone and with a neighbouring defect"], "method": "Every value is calculated by DFT, and not measured, in our plane-wave PAW DFT code. Each is under its method's name: the screened hybrid HSE06; DD-r²SCAN, which is r²SCAN with a share of 1/ε∞ = 0.089 of unscreened exact exchange; the middle-range hybrid HISS; or plain r²SCAN, whose gap is too narrow. The cell has 216 sites, on r²SCAN's lattice, with a shifted 2×2×2 k-mesh and smooth cutoffs centred on 300 eV (HSE06 and HISS) and 450 eV (DD-r²SCAN and r²SCAN). Each charge's start came from a search of many sites, shapes and spins in r²SCAN and HSE06, on an earlier build. HSE06 relaxed those starts. To find two states that a downhill path joins, one charge's structure is then given the other charge and relaxed. Each method relaxed both states at those spins, and followed each along the line through the minima, with closed shells kept unpolarised. Lower electronic states were searched for at both minima's structures, and not at the other points. The points take a looser SCF tolerance than the default, which moved a test's energy by under 0.2 meV. Where the carrier leaves its orbital on the defect, the difference of the two curves is extended as a straight line. Levels have Kumagai and Oba's correction (Phys. Rev. B 89, 195205), and count from that method's own band edges. Cross-sections follow Alkauskas, Yan and Van de Walle (Phys. Rev. B 90, 075202), on each method's anharmonic curves. All take HSE06's electron–phonon coupling with the bands within 26 meV of the edge, uncorrected for the cell's charge, and a point charge's Sommerfeld factor at HSE06's harmonic mean mass. That analysis is by our own code. There is no spin–orbit coupling, dispersion term, vibrational entropy or narrowing of the gap by vibrations.", "lab_check": {"result": "This kind missed most of the marks that were set before it was compared with measurements. Only its levels passed. The figures are HSE06's, mostly for Si, Ge and GaN, and no gate oxide or silicon nitride was checked.", "levels": "Passed in HSE06 and DD-r²SCAN, and missed in the other two. 55 of 57 were found, and missed by 0.13 eV on average (10% of the gap), and by up to 0.67. DD-r²SCAN's missed by 0.13, HISS's by 0.18 and r²SCAN's by 0.28. Differences within a host missed by 0.14 eV, which is 90% of their mean size, though those over 0.2 eV had the right sign in 93% of pairs. The only three in oxides (Ga₂O₃ and ZnO) were all about 0.4 eV too shallow (34 to 71% of their depth). HSE06's gaps of GaN and AlN are 8% too narrow, and the other hybrids' 5 to 16% too wide. Oxides' gaps may be further off.", "relaxation_energies": "Missed. 20 were too large by 0.17 eV on average (53% of the measured mean), as an offset and not a factor, and the other hybrids' were larger still. In GaN about 0.07 eV of that comes from how the measured ones are defined. Changes within a host were good to 28%, and those over 0.1 eV had the right sign in 96% of pairs. Ten phonon energies were 37% too low, largely as they leave out the ions beyond the cell.", "light": "Missed. All 16 energies were too low, by 0.45 eV on average (17%; DD-r²SCAN's missed by 12% and HISS's by 11%) and by up to 1.3 in ZnO, though changes over 0.2 eV within a host all had the right sign. Ten widths in GaN were within 11% on average, but their order was unreliable.", "cross_sections": "Missed badly. 30 of 44 got a value. The 16 that release under three times their relaxation energy were off by a median factor of 10, and by up to 10⁵. The other 14 were off by a median factor of about 6,000, and by up to 10¹⁰ or more, nearly all too low, as were all 7 at attractive centres.", "barriers": "Missed. The cross-sections' own had a value for only 11, which missed by 0.02 eV on average, or as much as their size. Of the 16 classical barriers on the curves, 8 were under 0.1 eV, and the rest were 0.12 to 2.3 eV. So a high barrier or a small cross-section here doesn't show that the real capture is slow."}, "known_error": "A random sample, of 69 levels of 25 defects, was repeated in HSE06 in a cell about twice as large, at one k-point. In gaps over 2 eV the levels moved by 0.3% of the gap on average, the relaxation energies by 1.5% of their mean and the barriers by 5% of theirs. In narrower gaps those were 1.3%, 7% and 27%, the last mostly in a few cases. Cross-sections typically moved under twofold, but at worst by over 10⁵ (in Ge). By the later, fuller set of those repeats, about one in nine distances between the minima, and one in seven Huang–Rhys factors, moved by 10% or more. Searching 26 crossings in all coordinates changed their barriers by about 20% of their mean, and lowered 5 by over 0.1 eV. In a small cell, VASP's HSE06 repeated 172 sums of the two relaxation energies to 0.3% of their mean in the wider gaps, and to 0.5% in the narrower. In one more it ended in another electronic state, and was 55% higher. A barrier that rests on an extended curve is rough. Searching 61 defects again, with three times the random moves, found a lower state at 7 of their 183 stable charges (4%).", "definitions": "Q is the mass-weighted distance along the straight line from the higher charge's minimum (x = 0) to the lower's (x = 1). A charge's relaxation energy is its energy at the other's structure above its own minimum. Its phonon energy is from the cell's curvature along Q about that minimum, and its Huang–Rhys factor counts the phonons in its relaxation. A barrier on the curves is the least classical energy at which the two states meet, with the carrier at its band's edge. Tunnelling or a crossing off the line can make a real activation energy far lower, and a repulsive centre's field adds to it. Marcus's is (released − λ)²/4λ, for the mean relaxation energy λ, where the two are within twofold. A capture is inverted if it releases more than the final charge's relaxation energy. Light's energies are vertical ones, between the level and that band's edge. They're given where they lie in the gap and both charges keep the carrier on the defect, and don't show that it glows. A width is at half height, for a Gaussian. It takes one vibration along the line for all those in the cell, and so is narrower than they would give wherever soft and stiff ones both take part. A cross-section is for direct capture by many phonons alone, into one final structure, and is the coefficient over √(3kT/m), with the density-of-states mass. It leaves out capture through excited or hydrogen-like states, other vibrations, Auger capture and light, so a real one can be far larger. The carrier is taken to be in its band, though many oxides trap holes by themselves. A host's atom between the sites, with an empty site beside it, has sometimes just swung aside by about 1 Å, with its bonds whole. A small v is a vacancy.", "notes_with_values_in_HSE06_unless_they_name_another_method": ["Some of these results are doubtful; see the notes after them."], "band_gap_eV": {"HSE06": 1.14, "DD-r²SCAN": 1.15, "HISS": 1.42, "r²SCAN": 0.77}, "level_above_valence_band_eV": {"HSE06": 1.03, "DD-r²SCAN": 0.96, "HISS": 1.32, "r²SCAN": 0.68}, "distance_between_the_minima_u½Å": {"HSE06": 0.91, "DD-r²SCAN": 0.96, "HISS": 0.86, "r²SCAN": 0.9}, "longest_move_of_an_atom_Å": {"HSE06": 0.09, "DD-r²SCAN": 0.09, "HISS": 0.08, "r²SCAN": 0.09}, "states": [{"charge": 1, "net_spin_μB": 0, "structure_in_HSE06": "One Sb lies on a 4-fold site of Si, with 3 Si at 2.55 Å. One Se lies between the sites, with 3 Si at 2.40 Å. A 4-fold site of Si is empty, 2.20 Å from the Sb and 1.11 Å from the Se. Those two atoms are 3.30 Å apart.", "relaxation_energy_eV": {"HSE06": 0.04, "DD-r²SCAN": 0.05, "HISS": 0.04, "r²SCAN": 0.04}, "phonon_energy_meV": {"HSE06": 21, "DD-r²SCAN": 21, "HISS": 22, "r²SCAN": 20}, "Huang_Rhys_factor": {"HSE06": 2.1, "DD-r²SCAN": 2.4, "HISS": 2.0, "r²SCAN": 2.0}}, {"charge": 0, "net_spin_μB": 1, "structure_in_HSE06": "One Sb lies on a 4-fold site of Si, with 3 Si at 2.54 Å and 1 Se at 3.23 Å. One Se lies between the sites, with 3 Si at 2.42 to 2.43 Å. A 4-fold site of Si is empty, 2.21 Å from the Sb and 1.02 Å from the Se. Those two atoms are 3.23 Å apart.", "relaxation_energy_eV": {"HSE06": 0.04, "DD-r²SCAN": 0.05, "HISS": 0.04, "r²SCAN": 0.03}, "phonon_energy_meV": {"HSE06": 20, "DD-r²SCAN": 21, "HISS": 22, "r²SCAN": 19}, "Huang_Rhys_factor": {"HSE06": 1.9, "DD-r²SCAN": 2.2, "HISS": 1.8, "r²SCAN": 1.8}}], "electron_capture": {"reaction": "Sb_Si–Se_Si(+1) + e⁻ → Sb_Si–Se_Si(0)", "centre": "attractive", "energy_released_eV": {"HSE06": 0.1, "DD-r²SCAN": 0.19, "HISS": 0.1, "r²SCAN": 0.09}, "barrier_rests_on_an_extended_curve_in": "HSE06, DD-r²SCAN, HISS and r²SCAN", "barrier_on_the_curves_eV": {"HSE06": 0.03, "DD-r²SCAN": 0.13, "HISS": 0.03, "r²SCAN": 0.03}, "Marcus's_barrier_eV": {"HSE06": 0.02, "DD-r²SCAN": 0.11, "HISS": 0.02, "r²SCAN": 0.02}, "emitted_light_eV": {"HSE06": 0.07, "DD-r²SCAN": 0.14, "HISS": 0.06, "r²SCAN": 0.06}, "its_width_at_0_K_eV": {"DD-r²SCAN": 0.07}, "absorbed_light_that_frees_the_carrier_eV": {"HSE06": 0.15, "DD-r²SCAN": 0.24, "HISS": 0.15, "r²SCAN": 0.13}, "direct_multiphonon_cross_section_at_300_K_cm²": {"HSE06": 3e-14, "DD-r²SCAN": 6.8e-15, "HISS": 2.7e-14, "r²SCAN": 3.6e-14}, "its_range_among_the_hybrids_in_decades": 0.6, "in_HSE06": {"coupling_eV_per_u½Å": 0.036, "coupling_taken_at": "Sb_Si–Se_Si(+1)", "Sommerfeld_factor_at_300_K": 7.4, "coefficient_at_300_K_cm³_per_s": 6.3e-07, "cross_section_cm²": {"150 K": 4e-14, "450 K": 2.5e-14}, "its_activation_energy_near_300_K_eV": -0.01}}, "hole_capture": {"reaction": "Sb_Si–Se_Si(0) + h⁺ → Sb_Si–Se_Si(+1)", "centre": "neutral", "energy_released_eV": {"HSE06": 1.03, "DD-r²SCAN": 0.96, "HISS": 1.32, "r²SCAN": 0.68}, "barrier_rests_on_an_extended_curve_in": "HSE06, DD-r²SCAN and HISS", "barrier_on_the_curves_eV": {"HSE06": "over 2.5", "DD-r²SCAN": "over 2.5", "HISS": "over 2.5", "r²SCAN": "not found, as the level stops moving"}, "Marcus's_barrier_eV": {"HSE06": "over 2.5", "DD-r²SCAN": "over 2.5", "HISS": "over 2.5", "r²SCAN": "over 2.5"}, "emitted_light_eV": {"HSE06": 0.99, "DD-r²SCAN": 0.91, "HISS": 1.27, "r²SCAN": 0.64}, "its_width_at_0_K_eV": {"HSE06": 0.07, "DD-r²SCAN": 0.08, "HISS": 0.08, "r²SCAN": 0.07}, "absorbed_light_that_frees_the_carrier_eV": {"HSE06": 1.07, "DD-r²SCAN": 1.0, "HISS": 1.36, "r²SCAN": 0.71}, "doubts_on_the_cross_section": "In HSE06 the capture releases over three times its relaxation energy, where one vibration gives far too little, and other routes usually take over.", "direct_multiphonon_cross_section_at_300_K_cm²": {"HSE06": "under 1e-24", "DD-r²SCAN": "under 1e-24", "HISS": "under 1e-24"}, "in_HSE06": {"coupling_eV_per_u½Å": 0.0036, "coupling_taken_at": "Sb_Si–Se_Si(+1)", "Sommerfeld_factor_at_300_K": 1.0}}, "agreement_between_methods": {"the_level_lies": {"in the gap's upper half": "HSE06, DD-r²SCAN, HISS and r²SCAN"}, "the_lower_barrier_on_the_curves_is": {"the electron's": "HSE06, DD-r²SCAN and HISS"}, "the_electron's_capture_is": {"inverted": "HSE06, DD-r²SCAN, HISS and r²SCAN"}, "the_hole's_capture_is": {"inverted": "HSE06, DD-r²SCAN, HISS and r²SCAN"}, "range_of_λ_among_the_hybrids_as_percent_of_its_mean": 14}, "atoms_in_HSE06": {"orbital_that_takes_the_carrier": "By Löwdin's projections at x = 0.5 and one k-point, which can make like atoms differ, it has 11% on Si3 (mostly p), 11% on Si2 (mostly p), 10% on Si1 (mostly p) and 7% on Se1 (mostly s), and 23% on the half of the atoms that is furthest from the defect.", "bonds_and_near_distances_that_change_most_Å_from_+1_to_0": ["Sb1–Se1 3.302 → 3.226", "Si3–Se1 2.396 → 2.425", "Si2–Se1 2.396 → 2.425", "Si1–Se1 2.396 → 2.424", "Si8–Si2 2.347 → 2.331", "Si7–Si3 2.347 → 2.331"], "columns": "atom | place at x = 0, in Å from the defect's middle | move to x = 1, in Å | moments at x = 0 and 1, in μB", "nearest_atoms": ["Sb1 | -1.06 -1.06 1.06 | -0.01 -0.01 0.01 | 0.00 0.01", "Se1 | 0.85 0.85 -0.85 | -0.05 -0.05 0.05 | 0.00 0.05", "Si1 | -1.22 1.71 -1.71 | -0.02 0.02 -0.02 | 0.00 0.09", "Si2 | 1.71 1.71 1.22 | 0.02 0.02 0.02 | 0.00 0.09", "Si3 | 1.71 -1.22 -1.71 | 0.02 -0.02 -0.02 | 0.00 0.09", "Si4 | -2.61 0.23 2.61 | 0.00 0.01 0.00 | 0.00 0.00", "Si5 | -2.61 -2.61 -0.23 | 0.00 0.00 -0.01 | 0.00 0.00", "Si6 | 0.23 -2.61 2.61 | 0.01 0.00 0.00 | 0.00 0.00", "Si7 | 3.02 0.22 -3.02 | -0.01 0.00 0.01 | 0.00 0.01", "Si8 | 3.02 3.02 -0.22 | -0.01 -0.01 0.00 | 0.00 0.01"]}, "curves_in_HSE06": {"columns": "x | Q in u½Å | the cell's energy in eV above its own minimum, of Sb_Si–Se_Si(+1) | of Sb_Si–Se_Si(0). Brackets mark a point that the curve leaves out, as one charge's electrons are changing their state there or before it, and a dash one that wasn't obtained.", "points": ["-7.85 | -7.14 | 2.592 | –", "-5.71 | -5.19 | 1.394 | –", "-3.71 | -3.37 | 0.595 | (0.761)", "-1.78 | -1.62 | 0.139 | (0.279)", "0.00 | 0.00 | 0.000 | 0.039", "0.25 | 0.23 | 0.003 | 0.022", "0.50 | 0.46 | 0.011 | 0.010", "0.75 | 0.68 | 0.025 | 0.003", "1.00 | 0.91 | 0.044 | 0.000", "2.87 | 2.61 | 0.365 | 0.150", "4.70 | 4.28 | (0.962) | 0.604", "6.63 | 6.04 | (1.655) | 1.308", "9.84 | 8.95 | – | 2.843"]}, "host_crystal": {"primitive_cell_Å": ["0.0000 2.7221 -2.7221", "-2.7221 -2.7221 0.0000", "0.0000 2.7221 2.7221"], "supercell_matrix": [[-3, -6, -3], [-3, 0, 3], [-3, 0, -3]], "nearest_image_Å": 16.3, "means_over_directions_in_HSE06": {"optical_permittivity": 11.22, "static_permittivity": 11.2}, "masses_of_one_band_and_valley_in_HSE06": {"electron": {"density_of_states": 0.32, "harmonic_mean": 0.26}, "hole": {"density_of_states": 0.57, "harmonic_mean": 0.22}}}, "notes_on_the_results": {"notes_with_values_in_HSE06_unless_they_name_another_method": ["In Sb_Si–Se_Si(+1), Se has left its site.", "In Sb_Si–Se_Si(0), Se has left its site.", "In r²SCAN the level stops moving along the line before it reaches the valence band. An excited state, which an extended curve may follow, or other motions could still take it there, so this doesn't show that holes are captured slowly.", "In r²SCAN the carrier's orbital reaches across much of the cell, so its values may depend on the cell's size."]}, "run_times": ["HSE06 relaxation and search for lower electronic states in our DFT code, 3 runs (216 atoms): 24 to 33 s each on one H200.", "HSE06 in our DFT code: both charges' relaxations, the points of both curves, and the searches for lower electronic states (216 atoms): 241 s on one H200.", "HSE06 relaxation of the perfect supercell, and band edges in the primitive cell, in our DFT code (216 atoms): 23 s on one H200.", "HSE06 electron–phonon couplings with the band edges in our DFT code (216 atoms): 211 s on one H200.", "DD-r²SCAN in our DFT code: both charges' relaxations, the points of both curves, and the searches for lower electronic states (216 atoms): 584 s on one H200.", "DD-r²SCAN relaxation of the perfect supercell, and band edges in the primitive cell, in our DFT code (216 atoms): 22 s on one H200.", "HISS in our DFT code: both charges' relaxations, the points of both curves, and the searches for lower electronic states (216 atoms): 272 s on one H200.", "HISS relaxation of the perfect supercell, and band edges in the primitive cell, in our DFT code (216 atoms): 29 s on one H100.", "r²SCAN in our DFT code: both charges' relaxations, the points of both curves, and the searches for lower electronic states (216 atoms): 2,457 s on 32 vCPUs (Intel Xeon).", "r²SCAN relaxation of the perfect supercell, and band edges in the primitive cell, in our DFT code (216 atoms): 46 s on 32 vCPUs (AMD EPYC)."]}